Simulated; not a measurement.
{"formula": "ZnInGaS4", "space_group": "I-4", "property": "shifts of the vibrations at Γ with pressure", "method": {"name": "harmonic modes at Γ, from force constants by perturbation theory in r²SCAN, in cells with 2% less and more volume, with the shape and atoms relaxed", "program": "The DFT code, with our own scripts for the modes and their slopes", "known_error": "In our tests on 14 insulators without moments, half of 62 measured slopes, all under 10 cm⁻¹ per GPa, were met within 0.4, and nine in ten within 1.1."}, "notes": ["A Grüneisen parameter is −d ln ν/d ln V, and a slope is that times the frequency over the bulk modulus, both at zero pressure and 0 K.", "In our tests, two codes' Grüneisen parameters differed by up to 0.15 for lines above 170 cm⁻¹, and mostly by up to 0.4 for those from 90 to 150, and none under 90 was compared. For a line near 90 cm⁻¹ that pressure softens fast, they were −5.9 and −4.4.", "Polar modes are taken at their transverse frequencies.", "The remaining notes are on the crystal's structure and ground state.", "The gap in r²SCAN is typically 20 to 30% too narrow, by our tests."], "values": {"highest_mode_slope_cm-1_per_GPa": 5.1, "highest_mode_gruneisen_parameter": 0.64, "least_gruneisen_parameter_of_modes_from_50_cm-1": 0.0, "modes": [{"frequency_cm-1": 92, "symmetry": "B", "allowed_in": "Raman and infrared", "gruneisen_parameter": 0.6, "slope_cm-1_per_GPa": 1.2, "kinetic_energy_and_motion": "Zn 44%, In 43%"}, {"frequency_cm-1": 97, "symmetry": "E", "allowed_in": "Raman and infrared", "gruneisen_parameter": 0.0, "slope_cm-1_per_GPa": 0.0, "kinetic_energy_and_motion": "S 39%, In 29%, Ga 21%"}, {"frequency_cm-1": 118, "symmetry": "E", "allowed_in": "Raman and infrared", "gruneisen_parameter": 0.3, "slope_cm-1_per_GPa": 0.9, "kinetic_energy_and_motion": "Zn 45%, In 20%, Ga 18%"}, {"frequency_cm-1": 162, "symmetry": "B", "allowed_in": "Raman and infrared", "gruneisen_parameter": 0.0, "slope_cm-1_per_GPa": 0.2, "kinetic_energy_and_motion": "Ga 57%, S 38%"}, {"frequency_cm-1": 216, "symmetry": "A", "allowed_in": "Raman", "gruneisen_parameter": 1.31, "slope_cm-1_per_GPa": 6.4, "kinetic_energy_and_motion": "S 100%"}, {"frequency_cm-1": 248, "symmetry": "B", "allowed_in": "Raman and infrared", "gruneisen_parameter": 1.25, "slope_cm-1_per_GPa": 7.0, "kinetic_energy_and_motion": "S 45%, Zn 32%, In 16%; stretches Zn–S"}, {"frequency_cm-1": 248, "symmetry": "E", "allowed_in": "Raman and infrared", "gruneisen_parameter": 1.31, "slope_cm-1_per_GPa": 7.4, "kinetic_energy_and_motion": "S 58%, Zn 24%; stretches Zn–S"}, {"frequency_cm-1": 301, "symmetry": "E", "allowed_in": "Raman and infrared", "gruneisen_parameter": 0.89, "slope_cm-1_per_GPa": 6.0, "kinetic_energy_and_motion": "S 74%"}, {"frequency_cm-1": 309, "symmetry": "A", "allowed_in": "Raman", "gruneisen_parameter": 0.89, "slope_cm-1_per_GPa": 6.2, "kinetic_energy_and_motion": "S 100%"}, {"frequency_cm-1": 327, "symmetry": "B", "allowed_in": "Raman and infrared", "gruneisen_parameter": 0.39, "slope_cm-1_per_GPa": 2.9, "kinetic_energy_and_motion": "S 81%, Ga 18%; stretches Ga–S"}, {"frequency_cm-1": 345, "symmetry": "B", "allowed_in": "Raman and infrared", "gruneisen_parameter": 1.16, "slope_cm-1_per_GPa": 9.0, "kinetic_energy_and_motion": "S 90%; stretches Zn–S"}, {"frequency_cm-1": 346, "symmetry": "A", "allowed_in": "Raman", "gruneisen_parameter": 0.54, "slope_cm-1_per_GPa": 4.2, "kinetic_energy_and_motion": "S 100%; stretches Ga–S"}, {"frequency_cm-1": 351, "symmetry": "E", "allowed_in": "Raman and infrared", "gruneisen_parameter": 0.64, "slope_cm-1_per_GPa": 5.1, "kinetic_energy_and_motion": "S 78%, Ga 21%; stretches Ga–S"}], "bulk_modulus_GPa": 44, "percent_change_of_axes_for_1_percent_of_volume": {"a": 0.38, "c": 0.24}}, "structure": {"cell": {"a": 5.522, "c": 10.468}, "sites": [["Zn", "2a", 0, 0, 0], ["In", "2b", 0, 0, 0.5], ["Ga", "2c", 0, 0.5, 0.25], ["S", "8g", 0.2374, 0.2412, 0.1348]], "relaxed_in": "r²SCAN", "starting_structure": "a calculated one, made by putting other elements into a structure from the Materials Project or the Crystallography Open Database and relaxing it with the learned potential PET-OMat"}, "ground_state": {"method": "r²SCAN", "program": "dft", "energy_above_hull_meV_per_atom": 3, "magnetic_order": "none"}, "notes_on_the_results": {"notes": ["A separate calculation of its harmonic spectrum, by frozen waves, found no imaginary mode at its own wavevectors."]}, "run_times": {"this_property": ["r²SCAN relaxation in a fixed cell, 5 runs (7 atoms, 245 k-points): from 7 s (1 step) to 13 s (4 steps) on 16 vCPUs (AMD EPYC), summing to 49 s.", "r²SCAN DFPT Γ-point phonons with their ground state, 3 runs (7 atoms, 5×5×5 k-mesh): 22 to 37 s each on 16 vCPUs (Intel Xeon), summing to 81 s.", "Together these used 35 vCPU-minutes."]}}